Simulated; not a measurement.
{"formula": "Cu2GaAlSe4", "space_group": "I-42m", "property": "large polarons", "method": {"name": "r²SCAN, by Fröhlich's model and Feynman's solution of it, from the band masses, the Born charges and the vibrations at Γ", "program": "dft", "known_error": "In our tests on six simple semiconductors and halides, the electrons' coupling lay within 20% of the value that follows from measurements in five (listed by Devreese, arXiv:cond-mat/0004497) and was half of it in CuCl (whose measured phonon we took from memory), and holes, edges of d or f bands and compounds of Pb, Bi or Po weren't tested."}, "notes": ["Spin–orbit coupling is left out. Where an edge is made of the levels of Se, other than s levels, it can change that carrier's mass severalfold, and the other values change with the mass.", "Masses are in electron masses, at the polar phonons' energy from each band edge, and α is the Fröhlich coupling. The model leaves out short-range forces, which can trap a carrier whatever its α.", "The remaining notes are on the crystal's structure and ground state.", "r²SCAN puts Cu's and Ag's filled d levels too high, so such a compound's gap is typically 0.6 to 1.1 eV too narrow, and can close."], "caution": "Some of these results are doubtful; see the notes after them.", "structure": {"cell": {"a": 5.542, "c": 11.294}, "sites": [["Cu", "4d", 0, 0.5, 0.25], ["Ga", "2a", 0, 0, 0], ["Al", "2b", 0, 0, 0.5], ["Se", "8i", 0.2481, 0.2481, 0.3728]], "relaxed_in": "r²SCAN", "starting_structure": "a calculated one from the Alexandria database"}, "values": {"electron_frohlich_coupling": 0.181, "electron_polaron_binding_meV": 6.1, "electron_polaron_mass_m_e": 0.12, "hole_frohlich_coupling": 0.41, "hole_polaron_binding_meV": 14, "hole_polaron_mass_m_e": 0.69, "mean_longitudinal_polar_phonon_meV": 34}, "ground_state": {"method": "r²SCAN", "program": "dft", "energy_above_hull_meV_per_atom": 13, "magnetic_order": "none"}, "notes_on_the_results": {"notes": ["ε∞ is 8.22 and ε₀ is 10.4, and 1/ε∞ − 1/ε₀, as a mean over directions, is 0.0258. The longitudinal polar modes that screen most lie between 24 and 46 meV.", "Electrons, at Γ: the conductivity mass is 0.12, and α uses ⟨√m⟩² = 0.12. Summed over the polar modes, α is 0.18, and with a mean phonon of 34 meV the length √(ħ/2mω) is 30.7 Å. The polaron is bound by 6.1 meV, and its mass is 0.12.", "Holes, at Γ: the conductivity mass is 0.64, and α uses ⟨√m⟩² = 0.61, over 2 bands. Summed over the polar modes, α is 0.41, and with a mean phonon of 34 meV the length √(ħ/2mω) is 13.7 Å. The polaron is bound by 13.9 meV, and its mass is 0.69. With the band's anisotropy, the coupling is taken to add to the polaron's mass as α = 0.46 would in a round band. By direction and band, the masses run from about 0.12 to 3.7 or more, so one mass stands for them only roughly.", "With so narrow a calculated gap, ε∞ and a light band's mass can be far off, and the polarons' values with them.", "The remaining notes are on the crystal's structure and ground state.", "Another structure of this formula, one from the Materials Project in space group I-4, lies 12 meV per atom below the crystal."]}, "run_times": {"this_property": ["r²SCAN DFPT Γ-point phonons, permittivity and Born charges with their ground state (8 atoms, 245 k-points, further k-points of its own for the field's response): 2.5 min on 16 vCPUs (Intel Xeon).", "r²SCAN single point with band energies (8 atoms, 147 k-points, bands at 49 k-points): 16 s on 4 vCPUs (AMD EPYC).", "Together these used 42 vCPU-minutes."]}}